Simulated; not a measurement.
{"formula": "Ca2YMoO6", "space_group": "C2/m", "property": "magnetic ground state among collinear orders", "method": {"name": "r²SCAN+U (U = 2.7 eV on Mo)", "program": "dft", "known_error": "On oxides and halides with a U in our tests, it told rightly whether a magnet has a net moment or is an antiferromagnet in 158 of 184, missed measured ordered moments by 0.3 μB on average, and gave an order to 10 of 11 that really have none. Its competing phases and elements may have used any of our builds. Put on one zero, their energies agreed within 0.13 meV per atom in nine of ten, but about one magnetic run in fifty ended in another state."}, "notes": ["The moments are spins alone, and a site's is that within a sphere whose radius is about 0.4 of its atom's shortest bond. That holds only a third to three quarters of a 4d or 5d ion's spin.", "The gap in r²SCAN+U may be too narrow, but a U on Mo or W can also open a gap in a crystal that is really a metal.", "A U can give moments to a compound with one d electron that really has none, as it does the metal SrVO₃, and VO₂, whose ions really pair."], "caution": "Some of these results are doubtful; see the notes after them.", "structure": {"cell": {"a": 9.727, "b": 5.789, "c": 5.696, "beta": 124.86}, "sites": [["Ca", "4i", 0.2479, 0, 0.7145], ["Y", "2a", 0, 0, 0], ["Mo", "2d", 0, 0.5, 0.5], ["O", "4i", 0.2758, 0, 0.1566], ["O", "8j", 0.0689, 0.2597, 0.3331]], "relaxed_in": "r²SCAN+U (U = 2.7 eV on Mo)", "starting_structure": "a calculated one from the Alexandria database"}, "values": {"magnetic_order": "antiferromagnetic", "kind_of_order_is_decided_in_this_method": true, "net_moment_μB_per_formula_unit": 0.0, "site_moments_μB": {"Mo": [0.53, -0.53]}, "list_of_orders": [{"order": "the ground state's order (spins opposed in half of the Mo–Mo pairs at 5.66 Å, all at 5.70 Å and half at 5.73 Å)", "energy_meV_per_magnetic_atom": -7.8}, {"order": "spins opposed in half of the Mo–Mo pairs at 5.66 Å, none at 5.70 Å and half at 5.73 Å", "energy_meV_per_magnetic_atom": -6.2}, {"order": "spins opposed in none of the Mo–Mo pairs at 5.66 Å, all at 5.70 Å and all at 5.73 Å", "energy_meV_per_magnetic_atom": -2.3}, {"order": "spins opposed in all of the Mo–Mo pairs at 5.66 Å, all at 5.70 Å and none at 5.73 Å", "energy_meV_per_magnetic_atom": -1.4}, {"order": "parallel spins", "energy_meV_per_magnetic_atom": 0}]}, "ground_state": {"method": "r²SCAN+U", "program": "dft", "energy_above_hull_meV_per_atom": 53}, "notes_on_the_results": {"notes": ["By their coarse meshes of k-points, the list's energies can be several meV off.", "Spins are opposed in half of the Mo–Mo pairs at 5.66 Å and in all at 5.70 Å. The spins form alternating (1 1 −1) layers, 4.1 Å apart.", "This is the lowest state found from seven collinear starts. The list's distances and energies, per Mo, are from rougher runs with fewer k-points, on the structure relaxed from parallel spins. With the full k-points, and relaxed only where that promised a gain, this state lies 7.8 meV per Mo below parallel spins. Relaxing this order promised next to no gain, so its structure is the one to which the parallel start relaxed. The list leaves out further states, from +1.1 up.", "The electrons with a U may settle in several states, and this is the lowest that a search found in this cell."]}}